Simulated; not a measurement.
{"formula": "KPr2TaO6", "space_group": "C2/m", "property": "electric field gradients and quadrupole couplings", "method": {"name": "r²SCAN", "program": "our DFT code", "known_error": "In our tests on 74 crystals, 83 quadrupole couplings of various elements lay typically 10% from the measured ones, and within 25% four times in five, though small ones can be far off."}, "notes": ["The gradients are for atoms at rest. Vzz is the tensor's principal value of largest size. A coupling is the size of eQVzz/h, for the isotope's tabulated quadrupole moment Q (Stone, IAEA, INDC(NDS)-0833, 2021). A site's number counts its element's sites in the structure's order.", "Spin–orbit coupling is left out, which can move the gradients at and beside Ta. In our tests it moved some heavy elements' by next to nothing, and Bi's in Bi₂Se₃ by over half.", "Any hyperfine field from the 4f moments of Pr is left out.", "The remaining notes are on the crystal's structure and ground state.", "Pr is calculated as trivalent, with its 4f electrons held in the core, so their moment and levels are left out. Its PAW file is pslibrary's, regenerated with an added f projector that was set by agreement with VASP.", "Pr's filled 4f level can really lie above the anions' bands, and narrow the gap greatly.", "The gap in r²SCAN is usually too narrow, unless a real 4f level lies inside it.", "The ground state's values with spin–orbit coupling are our DFT code's without it, plus the changes that VASP finds in r²SCAN, since our DFT code can't add it with our PAW files that hold 4f electrons in the core."], "caution": "Some of these results are doubtful; see the notes after them.", "values": {"sites": {"K": {"Vzz_1e21_V_per_m2": 2.23, "asymmetry": 0.59, "Vzz_axis": "along c", "isotope": "39K", "quadrupole_coupling_size_MHz": 3.26, "highest_NQR_line_MHz": 1.72}, "Pr1": {"Vzz_1e21_V_per_m2": null}, "Pr2": {"Vzz_1e21_V_per_m2": null}, "Ta": {"Vzz_1e21_V_per_m2": 22.5, "asymmetry": 0.08, "isotope": "181Ta", "quadrupole_coupling_size_MHz": 1727, "highest_NQR_line_MHz": 370}, "O1": {"Vzz_1e21_V_per_m2": 0.74, "asymmetry": 0.48, "isotope": "17O", "quadrupole_coupling_size_MHz": 0.457, "highest_NQR_line_MHz": 0.132}, "O2": {"Vzz_1e21_V_per_m2": -1.18, "asymmetry": 0.85, "isotope": "17O", "quadrupole_coupling_size_MHz": 0.733, "highest_NQR_line_MHz": 0.199}, "O3": {"Vzz_1e21_V_per_m2": 2.13, "asymmetry": 0.67, "isotope": "17O", "quadrupole_coupling_size_MHz": 1.32, "highest_NQR_line_MHz": 0.368}, "O4": {"Vzz_1e21_V_per_m2": -2.51, "asymmetry": 0.64, "isotope": "17O", "quadrupole_coupling_size_MHz": 1.55, "highest_NQR_line_MHz": 0.436}}}, "structure": {"cell": {"a": 12.69, "b": 5.763, "c": 8.805, "beta": 105.98}, "sites": [["K", "4i", 0.1147, 0, 0.4798], ["Pr", "4i", 0.1292, 0, 0.928], ["Pr", "4i", 0.4106, 0, 0.7939], ["Ta", "4i", 0.3411, 0, 0.2976], ["O", "4g", 0, 0.2509, 0], ["O", "4i", 0.3238, 0, 0.4982], ["O", "8j", 0.0489, 0.2689, 0.7057], ["O", "8j", 0.2367, 0.2313, 0.1695]], "relaxed_in": "r²SCAN", "starting_structure": "a guess, made by putting other elements into another crystal's structure, and relaxing or resizing it with learned potentials"}, "ground_state": {"method": "r²SCAN", "program": "our DFT code", "energy_above_hull_meV_per_atom": 0, "magnetic_order_without_4f_moments": "none"}, "notes_on_the_results": {"notes": ["In 10²¹ V/m², Vzz comes out as +3.42 (asymmetry 0.20) at Pr1 and +5.78 (asymmetry 0.57) at Pr2. That isn't given as a value, since the 4f electrons are frozen as a round shell, which leaves out their own gradient.", "Where the asymmetry is near 1, Vzz's sign and axis say little."]}, "run_times": {"this_property": ["Our DFT code, r²SCAN single point with electric field gradients (20 atoms, 162 k-points): 15 s on 16 vCPUs (Intel Xeon)."]}}